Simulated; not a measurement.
{"formula": "RuSi", "space_group": "P2_13", "property": "a dopant's or impurity's charge states, levels and formation energy", "of": {"defect": "interstitial W"}, "series": ["Guests between the atoms in RuSi (P2_13)", "W between the atoms in different crystals"], "results": {"r²SCAN": {"method": {"name": "r²SCAN supercell at one k-point, searched from several starting structures in PBEsol, with more supplied afterwards, corrected for its size, and set against HSE06's band edges, with the energies of the states that are stable or nearly so from a larger supercell of 160 atoms at four k-points", "program": "VASP 6.6.1 for the supercells and the alignment of the band edges, and our DFT code for the host's permittivities, gap in HSE06 and competing phases, with our own scripts for the search, the relaxations and the size correction", "known_error": "As it's run here, against 10 measured levels of interstitials (all in Si or Ge), this method was 0.08 eV off on average, or 7% of the gap (18% at worst), where guessing mid-gap is 27% off. Any that it didn't find in the gap (2) count as at its edge. That passed our mark. As it's run here, against 33 measured levels of 4d and 5d metals on a site (21 in Si or Ge), this method was 0.18 eV off on average, or 14% of the gap (35% at worst), and mostly too high, where guessing mid-gap is 26% off. Any that it didn't find in the gap (5) count as at its edge. That passed our mark. For impurities of all sorts it missed our pass mark in Ge, since it lacked over a fifth of the levels and it often mistook the change from one guest to another: 29 levels were 24% of the gap off on average, and mostly too high. The tests of the method as it's run here weren't blind: the calculation, and our rules for which values count, were refined after results on those cases had been seen, though nothing was fitted to them. Formation energies were checked only for 8 interstitial 3d metals in Si, and were 0.43 eV (16%) from measured ones on average, and mostly too low.", "formation_energies": "They are VASP's, all lowered by 0.10 eV, which is our DFT code's difference from it on single points at a charge of +3, each with its own elements. That is because VASP's PAW files here are lighter."}, "values": {"host_band_gap_in_HSE06_eV": 0.74, "stable_charges": [4, 3, 2], "further_charges_may_be_stable": true, "transition_levels": [{"charges": "+4/+3", "above_valence_band_eV": 0.28, "below_conduction_band_eV": 0.46}, {"charges": "+3/+2", "above_valence_band_eV": null, "below_conduction_band_eV": null}], "formation_energy_with_fermi_level_at_valence_band_top_eV": {"+4": 5.13, "+3": 5.41, "+2": null}, "formation_energy_with_fermi_level_in_mid_gap_eV": 6.52, "growth_for_these_energies": {"favours_the_defect": "most", "chemical_potentials_from_elements_at_0_K_eV": {"W": 0.0}, "in_equilibrium_with": ["elemental W"]}, "unpaired_electrons": {"+4": 0, "+3": 1}}, "bader_charges": {"method": "Bader's partition of r²SCAN's density in our DFT code, on VASP's structures and spins, in units of e. They are usually much smaller than formal charges.", "by_the_cell's_charge": {"+4": {"guest": 1.03, "nearest_neighbours": [{"element": "Ru", "count": 7, "mean_charge": -0.69, "in_the_perfect_crystal": -0.77}, {"element": "Si", "count": 6, "mean_charge": 0.78, "in_the_perfect_crystal": 0.77}]}, "+3": {"guest": 1.02, "nearest_neighbours": [{"element": "Ru", "count": 7, "mean_charge": -0.7, "in_the_perfect_crystal": -0.77}, {"element": "Si", "count": 6, "mean_charge": 0.77, "in_the_perfect_crystal": 0.77}]}}}, "second_code": {"method": "Our DFT code repeated the stable states in r²SCAN as single points on VASP's structures and spins, with its own PAW files and its own energies of the elements. It then searched each for a lower electronic state, with the spin free and the atoms held. The structures, the band edges, any change in a larger supercell and any hydrogen-like estimate are taken from the first calculation, so those aren't checked.", "levels_above_valence_band": {"(+4/+3)": {"VASP_eV": 0.28, "dft_eV": 0.31, "difference_as_percent_of_the_gap": 3.0}}, "formation_energy_from_the_elements_in_mid_gap": {"VASP_eV": 6.62, "dft_eV": 6.52, "difference_as_percent": -1.5}, "search_by_charge": {"+4": "It found no state more than 0.05 eV lower.", "+3": "It found no state more than 0.05 eV lower."}}}, "HSE06": {"method": {"name": "HSE06 supercell at one k-point, with the atoms relaxed from where r²SCAN left them after a search in PBEsol, and also from where the other hybrid did, and from the structures that were supplied afterwards, and corrected for its size, with r²SCAN's changes of energy in a larger supercell of 160 atoms at four k-points", "program": "Our DFT code, after the semilocal runs in VASP 6.6.1, with our own scripts for the search, the relaxations and the size correction", "known_error": "As it's run here, against 9 measured levels of interstitials (all in Si or Ge), this method was 0.13 eV off on average, or 12% of the gap (28% at worst), where guessing mid-gap is 26% off. Any that it didn't find in the gap (2) count as at its edge. That missed our pass mark, since it lacked over a fifth of the levels. It gave no value for 1 more. As it's run here, against 33 measured levels of 4d and 5d metals on a site (21 in Si or Ge), this method was 0.12 eV off on average, or 10% of the gap (32% at worst), and mostly too high, where guessing mid-gap is 26% off. Any that it didn't find in the gap (6) count as at its edge. That passed our mark. For impurities of all sorts it missed our pass mark in Ge, since it lacked over a fifth of the levels and it often mistook the change from one guest to another: 30 levels were 24% of the gap off on average, and mostly too high. The tests of the method as it's run here weren't blind: the calculation, and our rules for which values count, were refined after results on those cases had been seen, though nothing was fitted to them."}, "values": {"host_band_gap_eV": 0.74, "stable_charges": [4, 3, 2, 1, 0], "further_charges_may_be_stable": true, "transition_levels": [{"charges": "+4/+3", "above_valence_band_eV": 0.29, "below_conduction_band_eV": 0.45}, {"charges": "+3/+2", "above_valence_band_eV": 0.69, "below_conduction_band_eV": 0.06, "doubt": "One of its states may have a widely spread carrier, so it is less sure"}, {"charges": "+2/+1", "rests_on": "a hydrogen-like model with r²SCAN's band mass", "above_valence_band_eV": 0.7, "below_conduction_band_eV": 0.04, "kind": "shallow donor"}, {"charges": "+1/0", "rests_on": "a hydrogen-like model with r²SCAN's band mass", "above_valence_band_eV": 0.73, "below_conduction_band_eV": 0.01, "kind": "shallow donor"}]}}, "DD-RSH-CAM": {"method": {"name": "DD-RSH-CAM supercell at one k-point, with the atoms relaxed from where r²SCAN left them after a search in PBEsol, and also from where the other hybrid did, and from the structures that were supplied afterwards, and corrected for its size, with r²SCAN's changes of energy in a larger supercell of 160 atoms at four k-points", "program": "Our DFT code, after the semilocal runs in VASP 6.6.1, with our own scripts for the search, the relaxations and the size correction", "known_error": "As it's run here, against 9 measured levels of interstitials (all in Si or Ge), this method was 0.23 eV off on average, or 20% of the gap (54% at worst), and mostly too high, where guessing mid-gap is 26% off. Any that it didn't find in the gap (2) count as at its edge. That missed our pass mark, since it lacked over a fifth of the levels. It gave no value for 1 more. As it's run here, against 31 measured levels of 4d and 5d metals on a site (21 in Si or Ge), this method was 0.17 eV off on average, or 13% of the gap (32% at worst), and mostly too high, where guessing mid-gap is 25% off. Any that it didn't find in the gap (6) count as at its edge. That passed our mark. It gave no value for 2 more. For impurities of all sorts it missed our pass mark in Ge, since it lacked over a fifth of the levels and it often mistook the change from one guest to another: 30 levels were 23% of the gap off on average, and mostly too high. The tests of the method as it's run here weren't blind: the calculation, and our rules for which values count, were refined after results on those cases had been seen, though nothing was fitted to them."}, "values": {"host_band_gap_eV": 0.47, "stable_charges": null, "transition_levels": [{"charges": "+4/+3", "above_valence_band_eV": 0.11, "below_conduction_band_eV": 0.36}, {"charges": "+3/+2", "above_valence_band_eV": null, "below_conduction_band_eV": null}, {"charges": "+2/+1", "above_valence_band_eV": null, "below_conduction_band_eV": null}, {"charges": "+1/0", "above_valence_band_eV": null, "below_conduction_band_eV": null}]}}}, "agreement": "The functionals r²SCAN and HSE06 agree that this defect can turn positive (a donor level), but not on its charges: in r²SCAN it is stable at a charge of +4, +3 and +2; in HSE06 at +4, +3, +2, +1 and 0. A level counts here however deep it is, and needn't dope the crystal. In r²SCAN a state at a disputed charge isn't counted, so that difference may not be real. Further charges may be stable in each. The defect has no settled list of charges in DD-RSH-CAM. The one level that can be compared is (+4/+3): r²SCAN, HSE06 and DD-RSH-CAM put it 38%, 39% and 23% of the way up their gaps, and differ by 16% of the gap. Levels that aren't settled in r²SCAN and DD-RSH-CAM are left out of this comparison, and may differ more. These results aren't independent: they share the structures that were supplied, the hybrids otherwise start from r²SCAN's structures and spins, or from each other's, and try no other charge, and r²SCAN takes HSE06's band edges.", "formation_energy_from_the_elements_in_mid_gap": {"about": "The guest comes from its element at 0 K, and any atom that it replaces returns to its own, so no compound limits their chemical potentials. The Fermi level is in the middle of HSE06's gap, and each method has its own lowest charge there. The elements have r²SCAN's structures and magnetic orders in each method, but for weak moments and moves worth under 0.05 eV, and any change that r²SCAN found in a larger supercell is added in each, unless the notes on HSE06 say otherwise. Unless it's noted otherwise, the r²SCAN and rev-vdW-DF2 values are VASP's, shifted by our DFT code's difference from it on single points in r²SCAN. The HSE06 value comes from the same code and supercells as its levels, with no dispersion forces. The rev-vdW-DF2 value comes from single points in VASP on r²SCAN's structures and spins, at each charge within 0.5 eV of the lowest in r²SCAN. HSE06's and rev-vdW-DF2's formation energies haven't been checked against measurements. HSE06's value rests on elemental W, and a hybrid is poorly suited to a metal with partly filled d bands.", "r²SCAN": {"program": "VASP, shifted towards our DFT code", "charge": 3, "energy_eV": 6.52}, "HSE06": {"program": "our DFT code", "charge": 3, "energy_eV": 7.5, "by_charge_with_fermi_level_at_valence_band_top_eV": {"+4": 6.11, "+3": 6.39, "+2": 7.08}}, "rev-vdW-DF2": {"program": "VASP, shifted towards our DFT code", "charge": 3, "energy_eV": 6.6}, "agreement": {"on_the_sign": "they agree", "spread_eV": 0.98, "spread_as_percent_of_the_mean_size": 14}}, "explaining_quantities": {"about": "These are for the first supercell, and the charges that came out stable, except those whose energy is only an estimate. Each functional relaxes from the last one's structure, and stops once it's predicted to gain under 8 meV more (16 in r²SCAN, after its first step), so distances may be a few hundredths of an Å off its own minimum, or still the last one's. One k-point can split bonds that should be equal, by as much as 6% for a soft centre in a narrow gap, and so a splitting of that size doesn't show a real distortion. A guest's move off its site may be false too. Orbitals are Kohn–Sham ones at the supercell's one k-point, which misses the band edges, and count from that functional's own valence-band top with no correction for the cell's charge, so they aren't transition levels. The nearest atoms needn't all be bonded.", "host_band_edges_on_r²SCAN's_structure_with_the_mean_potentials_aligned": {"r²SCAN": {"valence_band_top_eV": 0.0, "conduction_band_bottom_eV": 0.29}, "HSE06": {"valence_band_top_eV": -0.31, "conduction_band_bottom_eV": 0.43}}, "host_static_permittivity_in_r²SCAN_principal_values": [49.6, 49.6, 49.6], "r²SCAN": {"moments_and_shares": "within VASP's atomic spheres", "by_charge": {"+4": {"nearest_atoms_Å": {"Ru": [2.51, 2.55, 2.57, 2.58, 2.58, 2.59, 2.6], "Si": [2.74, 2.81, 2.89, 2.95, 2.99]}, "largest_move_of_a_host_atom_Å": 2.99, "the_cell's_moment_μB": 0, "highest_filled_orbital": {"eV": -0.07, "percent_on_the_guest": 2}, "lowest_empty_orbital": {"eV": 0.17, "percent_on_the_guest": 1}}, "+3": {"nearest_atoms_Å": {"Ru": [2.52, 2.55, 2.58, 2.58, 2.59, 2.59, 2.59], "Si": [2.74, 2.8, 2.89, 2.95, 2.98]}, "largest_move_of_a_host_atom_Å": 2.99, "the_cell's_moment_μB": 1, "moment_on_the_guest_μB": 0.01, "highest_filled_orbital": {"eV": 0.1, "percent_on_the_guest": 1}, "lowest_empty_orbital": {"eV": 0.18, "percent_on_the_guest": 3}}}}, "HSE06": {"moments_and_shares": "Hirshfeld's and Voronoi's, in our DFT code", "by_charge": {"+4": {"nearest_atoms_Å": {"Ru": [2.5, 2.55, 2.57, 2.58, 2.58, 2.62, 2.63], "Si": [2.75, 2.78, 2.89, 2.97, 3.0]}, "largest_move_of_a_host_atom_Å": 2.96, "the_cell's_moment_μB": 0, "highest_filled_orbital": {"eV": -0.16, "percent_on_the_guest": 2}, "lowest_empty_orbital": {"eV": 0.66, "percent_on_the_guest": 2}}, "+3": {"nearest_atoms_Å": {"Ru": [2.51, 2.55, 2.58, 2.58, 2.59, 2.61, 2.62], "Si": [2.75, 2.78, 2.88, 2.97, 3.0]}, "largest_move_of_a_host_atom_Å": 2.97, "the_cell's_moment_μB": 1, "moment_on_the_guest_μB": 0.0, "highest_filled_orbital": {"eV": 0.11, "percent_on_the_guest": 1}, "lowest_empty_orbital": {"eV": 0.63, "percent_on_the_guest": 3}}, "+2": {"nearest_atoms_Å": {"Si": [2.29, 2.64, 2.67, 2.74, 2.83], "Ru": [2.35, 2.42, 2.59, 2.71, 2.82]}, "largest_move_of_a_host_atom_Å": 1.7, "the_cell's_moment_μB": 0, "highest_filled_orbital": {"eV": 0.03, "percent_on_the_guest": 2}, "lowest_empty_orbital": {"eV": 0.62, "percent_on_the_guest": 3}}}}, "DD-RSH-CAM": {"moments_and_shares": "Hirshfeld's and Voronoi's, in our DFT code", "by_charge": {"+4": {"is_settled": false, "nearest_atoms_Å": {"Ru": [2.51, 2.55, 2.58, 2.58, 2.58, 2.6, 2.62], "Si": [2.75, 2.79, 2.89, 2.96, 2.99]}, "largest_move_of_a_host_atom_Å": 2.97, "the_cell's_moment_μB": 0, "highest_filled_orbital": {"eV": -0.13, "percent_on_the_guest": 2}, "lowest_empty_orbital": {"eV": 0.37, "percent_on_the_guest": 2}}, "+3": {"is_settled": false, "nearest_atoms_Å": {"Ru": [2.51, 2.56, 2.57, 2.58, 2.59, 2.6, 2.61], "Si": [2.74, 2.79, 2.89, 2.96, 2.99]}, "largest_move_of_a_host_atom_Å": 2.97, "the_cell's_moment_μB": 1, "moment_on_the_guest_μB": 0.01, "highest_filled_orbital": {"eV": 0.09, "percent_on_the_guest": 2}, "lowest_empty_orbital": {"eV": 0.35, "percent_on_the_guest": 3}}}}}, "structure": {"host": {"relaxed_in": "r²SCAN", "relaxed_by": "our DFT code", "cell": {"a": 4.705}, "sites": [["Ru", "4a", 0.1206, 0.1206, 0.1206], ["Si", "4a", 0.4124, 0.4124, 0.4124]], "starting_structure": "a calculated one from the Materials Project"}, "defect_in_r²SCAN": {"supercell_vectors_Å": [[0.0, -4.705, -9.41], [-9.41, 0.0, 4.705], [-4.705, 9.41, 0.0]], "the_16_nearest_atoms_from_the_guest_by_charge_Å": {"+4": [["Ru", -1.15, 1.6, 1.57], ["Ru", 1.11, 0.09, -2.29], ["Ru", -2.25, -1.25, -0.06], ["Ru", 2.37, -1.02, 0.03], ["Ru", 0.09, -2.35, -1.08], ["Ru", 1.11, 0.07, 2.34], ["Ru", -0.05, 2.4, -1.01], ["Si", -1.35, -0.87, 2.22], ["Si", -2.61, 1.03, -0.02], ["Si", -1.3, -0.87, -2.43], ["Si", 0.99, -2.4, 1.41], ["Si", 1.07, 2.35, 1.5], ["Si", 2.47, 1.47, -0.89], ["Ru", -1.19, -3.42, 1.29], ["Si", -2.43, 2.4, -1.77], ["Ru", 3.47, 1.3, 1.28]], "+3": [["Ru", -1.15, 1.6, 1.57], ["Ru", 1.11, 0.09, -2.3], ["Ru", -2.25, -1.24, -0.06], ["Ru", 0.09, -2.34, -1.08], ["Ru", 1.1, 0.06, 2.34], ["Ru", 2.38, -1.03, 0.02], ["Ru", -0.05, 2.39, -1.01], ["Si", -1.35, -0.87, 2.22], ["Si", -2.61, 1.03, -0.01], ["Si", -1.3, -0.85, -2.43], ["Si", 0.99, -2.4, 1.4], ["Si", 1.08, 2.34, 1.5], ["Si", 2.47, 1.46, -0.89], ["Ru", -1.2, -3.42, 1.28], ["Si", -2.43, 2.39, -1.77], ["Ru", 3.47, 1.3, 1.28]]}}}, "notes": {"on all the methods": ["Charges from +4 to +2 were calculated, in a supercell of 72 atoms whose images lie 10.5 Å apart. There, at one mean-value k-point, away from Γ, VASP relaxed 43 defect structures with PBEsol, and then, with r²SCAN, the best at each charge that the defect held. A relaxation stops, often at its first step in the second functional, once it is predicted to gain under 4 meV more in the first or 8 meV in the second (16 after its first step), and that gain is counted. One that runs out of steps may have up to 50 meV left. The size correction (after Kumagai and Oba) uses a static permittivity of 50. Across a direct gap of only 0.43 eV that permittivity may be too large, and so the correction too small. Of the structures in PBEsol, 24 began from random places, at charges of +3 and +2, and six of these came to no usable end. Where PBEsol left other forms near the best there, the lowest few were relaxed in r²SCAN too. Last, three in PBEsol began from the best structure of a nearby charge. That stage, with its finds carried to nearby charges, lowered the first supercell's own state by 1.28 eV at +4, 0.20 eV at +3 and 0.65 eV at +2. After all that, three more structures were supplied, since other runs of ours suggested a lower state or a further stable charge. At +4 and +3 there were two that we had reached by relaxations, at this charge or others, from a structure that our searches by DFT had found for another guest in this crystal. At +2 there was one that we had reached by relaxations, at this charge or others, in a further search of spins on some of the structures that this study had found in PBEsol. Each was relaxed in r²SCAN in the first supercell and, if it was sound there, in the larger one, which decides. That lowered r²SCAN's own state by 1.23 eV at +4, 1.14 eV at +3 and 0.25 eV at +2. Each form that we had reached so was also tried in PBEsol at any nearby charge where it seemed promising, and only the best were supplied.", "But for what was supplied, only its likeliest places and some random ones were calculated, so a lower one may have been missed.", "A guest that takes a host atom's site, and leaves that atom between the others, can count as this defect too, but the search often misses such forms. The values aren't compared with those of the two as separate defects, which may cost less.", "At a charge of +4 and +3 it has in effect taken one Si's site in the first supercell, so the atom without a site is the host's.", "Only the nearest neighbours are listed, so longer bonds may be left out.", "Every value leaves out spin–orbit coupling, which in r²SCAN narrows the host's gap by 0.07 eV (25%). It is strong in the 5d shell of W, so any level or spin that involves that shell is less sure.", "The host was relaxed with its symmetry kept. On a coarser k-mesh that both codes took, VASP's gap with the supercell's PAW files differs from our DFT code's in HSE06 by −0.002 eV (−0.3%), and in DD-RSH-CAM by −0.002 eV (−0.4%).", "DD-RSH-CAM's share of exact exchange comes from the electronic permittivity in r²SCAN, and wasn't made self-consistent. Fitted to the screening in the random-phase approximation on r²SCAN's bands, its inverse range is 1.54 Å⁻¹.", "The search can still miss a lower structure. In 91 settled defects of a random sample, twelve further random starting structures at each charge that they held lowered the least energy at some Fermi level by over 0.1 eV in 11, in r²SCAN's first supercell. The median of those falls was 0.4 eV (17% of the gap), and the largest 1.9 eV. Counting unstable charges too, 27 of 424 states fell by over 0.1 eV. This record's values include no such further random structures.", "At a charge of +3, the stage with random starts replaced the search's earlier state, for a gain of under 0.5 eV. That earlier state didn't go on to any larger supercell or hybrid, where it could be the lower. ", "To scale any error here, 0.1 eV is 13% of this crystal's gap in HSE06. The tests and other runs of ours that the methods' notes cite mostly used earlier builds of the programs."], "on r²SCAN": ["Aligned by the mean electrostatic potential, HSE06's valence-band top lies 0.31 eV below r²SCAN's, and its conduction-band bottom 0.14 eV above r²SCAN's, whose gap is 0.29 eV with the supercell's settings. Unless it is said below, a deep level stays put while those edges move, so its depth changes by that edge's shift.", "With r²SCAN, VASP also relaxed the states that are stable or nearly so in a larger supercell, of 160 atoms whose images lie 14.1 Å apart, and corrected them likewise. That changed their energies by +0.04 eV at +4, +0.02 eV at +3 and +0.26 eV at +2. In that cell they and the perfect crystal were last relaxed with four k-points in place of one, which by itself changed their energies by up to 0.05 eV. The results include those changes, while the structures and the relaxation that follows a capture are the first cell's. Any other charge takes the change of the nearest one that was repeated. Counting from the valence-band top, the first cell alone gave (+4/+3) at 0.30 eV; (+3/+2) at 0.50 eV; (+2/+1) shallow, about 0.045 eV from the conduction-band bottom by a hydrogen-like model; (+1/0) shallow, about 0.011 eV from the conduction-band bottom by a hydrogen-like model.", "The level (+3/+2) isn't given: a further electron may well be held like the one before it, but this method can't show how deeply. It isn't known whether the defect can turn negative.", "At a charge of +4, it has 7 Ru at 2.51 to 2.60 Å and 6 Si at 2.74 to 3.00 Å, and one Si atom has moved 3.0 Å away from it. At a charge of +3, with one unpaired electron and 40% of the atoms' spin on six Ru, it has 7 Ru at 2.52 to 2.59 Å and 6 Si at 2.74 to 3.00 Å, and one Si atom has moved 3.0 Å away from it.", "At a charge of +2 it or the atoms near it can rearrange, but the best such structure that was found misses being stable by 0.10 eV where it comes nearest: it has 4 Si at 2.38 to 2.82 Å and 7 Ru at 2.44 to 2.79 Å, and one Si atom has moved 2.1 Å away from it.", "At a charge of +4 the defect can capture an electron from the conduction-band bottom, which frees 0.46 eV. Its luminescence isn't settled, since with the atoms held the charge of +3 didn't stay on the defect, so these numbers are only for information. The atoms then move, by 0.6 amu^½ Å in mass-weighted distance, and give 0.02 eV to phonons, so the emission peaks at 0.44 eV. They relax too little within the cell for the phonons' energy to be told from noise, but by a classical estimate the band is 0.07 eV wide at half its height at 300 K. As it came, that energy is 24 meV, for a Huang–Rhys factor of 0.6, which is only for information. The two states' parabolas cross 3.2 eV up, which is the classical barrier to capture without light. Any error in HSE06's gap passes into these energies.", "Where W has a partly filled d or f shell, its levels are less sure, since r²SCAN misplaces such a shell. That near the valence-band top, and at so high a charge, (+4/+3) may not lie in the gap at all, given the error of the correction for the cell's size.", "These further numbers aren't settled. By r²SCAN's own states, at +4, +3 and +2, (+3/+2) lies 0.00 eV inside the conduction band.", "Whether a charge more negative than +2 is stable isn't known, since that turns on an energy that this method can't give.", "These numbers aren't settled, and are only for information. With the Fermi level at the valence-band top, the formation energy came out at 6.05 eV or less at a charge of +2, 6.75 eV or less at +1 and 7.48 eV or less at 0. A bound isn't a run's energy, but that of the next charge with a weakly bound carrier added.", "The level (+4/+3) lies inside r²SCAN's own valence band, and would leave the gap if it moved with that edge to HSE06's.", "The chemical potentials rest on energies at 0 K in r²SCAN, by our DFT code, of the elements, the host and any competing phases, each relaxed within its symmetry and searched for lower magnetic states in small cells. Those phases were picked from lists of known and predicted crystals by earlier calculations and learned potentials' estimates, so one may have been missed. Unmeasured cells that seem to be only the host with a little of the guest weren't counted."], "on HSE06": ["Our DFT code then relaxed the perfect cell and seven of the defect's structures in HSE06, on the same lattice. The perfect cell's atoms moved by up to 0.02 Å, which gained 0.09 eV, and the defect's structures were given the same moves beforehand. The valence-band top and the gap of 0.74 eV are HSE06's by our DFT code for the crystal's own cell, whose atoms were relaxed likewise, but on a k-mesh and with its symmetry kept. That hardly changed the gap.", "A carrier that is widely spread in r²SCAN isn't shown to be localised in the hybrid. Such an electron's level is less sure, and for interstitial 3d metals in Si has come out too shallow.", "At each structure's end our DFT code searched for a lower electronic state, with the net spin free. The atoms were held in that search, so it can miss a state that is lower only once they have moved. For the states that count it found none more than 0.03 eV lower.", "At a charge of +2 the defect was also relaxed from the structure and spin that it has in DD-RSH-CAM, which gave no clearly lower state that it holds tightly. Last, this hybrid relaxed the defect straight from each supplied structure. At +4 and +3 that gave the state that counts, whose gain on relaxing is from there. At +2 that gave no clearly lower state that is counted.", "With r²SCAN, VASP also relaxed the states that are stable or nearly so in a larger supercell, of 160 atoms whose images lie 14.1 Å apart, and corrected them likewise. That changed their energies by +0.04 eV at +4, +0.02 eV at +3 and +0.26 eV at +2. In that cell they and the perfect crystal were last relaxed with four k-points in place of one, which by itself changed their energies by up to 0.05 eV. HSE06 wasn't run in that cell, and its energies at those charges are given the same changes. Any other charge takes the change of the nearest one that was repeated. But the hybrid's state takes +0.01 eV at +2 instead, which is r²SCAN's change for another of its structures or spins.", "As the Fermi level rises through the gap, the defect's charge goes from +4 to +3, then +2, then +1, then 0. (+4/+3) lies 0.29 eV above the valence-band top and 0.45 eV below the conduction-band bottom. (+3/+2) lies 0.69 eV above the valence-band top and 0.06 eV below the conduction-band bottom. (+2/+1) is shallow: no supercell had that charge, and a hydrogen-like model with a calculated band mass of 2 free-electron masses binds it by roughly 0.045 eV. (+1/0) is shallow: no supercell had that charge, and a hydrogen-like model with a calculated band mass of 2 free-electron masses binds it by roughly 0.011 eV. No negative state was found to be stable in the gap.", "Counting from the valence-band top, the study from r²SCAN's energies, in the same gap, has (+4/+3) at 0.28 eV; (+3/+2) not settled; (+2/+1) not settled; (+1/0) not settled. Not all of that study's levels are settled.", "At a charge of +4, it has 7 Ru at 2.50 to 2.63 Å and 6 Si at 2.75 to 3.01 Å, and one Si atom has moved 3.0 Å away from it. At a charge of +3, with one unpaired electron and 61% of the atoms' spin on four Ru, it has 7 Ru at 2.51 to 2.62 Å and 6 Si at 2.75 to 3.01 Å, and one Si atom has moved 3.0 Å away from it. At a charge of +2, it has 4 Si at 2.29 to 2.74 Å and 4 Ru at 2.35 to 2.71 Å, and one Si atom has moved 1.7 Å away from it.", "The defect's own relaxation in HSE06 gained 0.03 eV at +4, 0.06 eV at +3 and 0.21 eV at +2.", "At a charge of +4 the defect can capture an electron from the conduction-band bottom, which frees 0.45 eV. Its luminescence isn't settled, since with the atoms held the charge of +3 didn't stay on the defect, so these numbers are only for information. The atoms then move, by 1.1 amu^½ Å in mass-weighted distance, and give 0.05 eV to phonons, so the emission peaks at 0.41 eV. They relax too little within the cell for the phonons' energy to be told from noise, but by a classical estimate the band is 0.12 eV wide at half its height at 300 K. As it came, that energy is 26 meV, for a Huang–Rhys factor of 1.9, which is only for information. The two states' parabolas cross 0.85 eV up, which is the classical barrier to capture without light. Any error in HSE06's gap passes into these energies.", "Where W has a partly filled d or f shell, its levels are less sure, since its starting structures and spins come mostly from semilocal functionals, and a hybrid too can misplace such a shell. No run was made at a charge of +1 and 0, so a deeper state there isn't ruled out. No run was made at a negative charge, since the search stops where PBEsol shows no level of the defect's own for more electrons, so such a state isn't ruled out. That near the valence-band top, and at so high a charge, (+4/+3) may not lie in the gap at all, given the error of the correction for the cell's size.", "A shallow level's depth isn't the hybrid's own, since the model takes the mass and permittivity that the study in r²SCAN used."], "on DD-RSH-CAM": ["Our DFT code then relaxed the perfect cell and seven of the defect's structures in DD-RSH-CAM, on the same lattice. The perfect cell's atoms moved by up to 0.01 Å, which gained 0.03 eV, and the defect's structures were given the same moves beforehand. The valence-band top and the gap of 0.47 eV are DD-RSH-CAM's by our DFT code for the crystal's own cell, whose atoms were relaxed likewise, but on a k-mesh and with its symmetry kept. That hardly changed the gap. DD-RSH-CAM's share of exact exchange falls from 100% at short range to 3% at long range, which is the inverse of the crystal's electronic permittivity, and is half way between at 0.3 Å. Where a band edge is made of d levels whose shell isn't full, DD-RSH-CAM's gap can be far too wide: by 1 to 3 eV in the monoxides from MnO to NiO (Liu et al., 2020, J. Phys.: Condens. Matter 32, 015502). In our tests it is 0.7 eV too wide in TiO₂, whose shell is empty, and in LiCoO₂, whose cobalt has no moment, it is 6.5 eV where HSE06 gives 4.2.", "At each structure's end our DFT code searched for a lower electronic state, with the net spin free. The atoms were held in that search, so it can miss a state that is lower only once they have moved. For the states that count it found none more than 0.03 eV lower.", "At a charge of +2 the defect was also relaxed from the structure and spin that it has in HSE06, which gave a lower state than it had until then. Last, this hybrid relaxed the defect straight from each supplied structure. At +4, +3 and +2 that gave the state that counts, whose gain on relaxing is from there.", "With r²SCAN, VASP also relaxed the states that are stable or nearly so in a larger supercell, of 160 atoms whose images lie 14.1 Å apart, and corrected them likewise. That changed their energies by +0.04 eV at +4, +0.02 eV at +3 and +0.26 eV at +2. In that cell they and the perfect crystal were last relaxed with four k-points in place of one, which by itself changed their energies by up to 0.05 eV. DD-RSH-CAM wasn't run in that cell, and its energies at those charges are given the same changes. Any other charge takes the change of the nearest one that was repeated.", "As the Fermi level rises through the gap, the defect's charge seems to go from +4 to +3, then +2, then +1, then 0. (+4/+3) lies 0.11 eV above the valence-band top and 0.36 eV below the conduction-band bottom. (+3/+2) isn't settled: at a charge of +2, a further electron may well be held like the one before it, but this method can't show by how much. (+2/+1) isn't settled: at a charge of +2, a further electron may well be held like the one before it, but this method can't show by how much. (+1/0) isn't settled: at a charge of +1, a further electron may well be held like the one before it, but this method can't show by how much. It isn't known whether the defect can turn negative.", "Counting from the valence-band top, the study from r²SCAN's energies, in HSE06's gap of 0.7 eV, has (+4/+3) at 0.28 eV; (+3/+2) not settled; (+2/+1) not settled; (+1/0) not settled. That puts (+4/+3) 0.46 eV below HSE06's conduction-band bottom. Not all of that study's levels are settled.", "At a charge of +4, it has 7 Ru at 2.51 to 2.62 Å and 6 Si at 2.75 to 3.01 Å, and one Si atom has moved 3.0 Å away from it. At a charge of +3, with one unpaired electron and 56% of the atoms' spin on seven Ru, it has 7 Ru at 2.51 to 2.61 Å and 6 Si at 2.74 to 3.01 Å, and one Si atom has moved 3.0 Å away from it.", "At a charge of +2 it can rearrange, but the best such structure that was found misses being stable by 0.18 eV where it comes nearest: it has 4 Si at 2.39 to 2.83 Å and 7 Ru at 2.46 to 2.80 Å, and one Si atom has moved 2.1 Å away from it.", "The defect's own relaxation in DD-RSH-CAM gained 0.02 eV at +4, 0.03 eV at +3 and 0.04 eV at +2.", "Where W has a partly filled d or f shell, its levels are less sure, since its starting structures and spins come mostly from semilocal functionals, and a hybrid too can misplace such a shell. That near the valence-band top, and at so high a charge, (+4/+3) may not lie in the gap at all, given the error of the correction for the cell's size.", "These further numbers aren't settled. By DD-RSH-CAM's own states, at +4, +3 and +2, (+3/+2) lies 0.08 eV inside the conduction band."]}, "run_times": ["HSE06 single point, with a search for lower states, in our DFT code (72 atoms): 328 s on 8 vCPUs (AMD EPYC).", "HSE06 relaxation, with a search for lower states, in our DFT code, 5 runs (72 to 73 atoms): 187 to 1,538 s each on 8 vCPUs (AMD EPYC, Intel Xeon).", "HSE06 band edges of the host in our DFT code (8 atoms): 9 s on 16 vCPUs (AMD EPYC).", "HSE06 relaxation of the host's own cell in our DFT code (8 atoms): 15 s on 8 vCPUs (AMD EPYC).", "HSE06 band edges of the host in our DFT code (8 atoms): 16 s on 8 vCPUs (Intel Xeon).", "DD-RSH-CAM single point, with a search for lower states, in our DFT code (72 atoms): 441 s on 8 vCPUs (AMD EPYC).", "DD-RSH-CAM relaxation, with a search for lower states, in our DFT code, 5 runs (72 to 73 atoms): 166 to 5,049 s each on 8 vCPUs (AMD EPYC, Intel Xeon).", "DD-RSH-CAM band edges of the host in our DFT code (8 atoms): 11 s on 16 vCPUs (AMD EPYC).", "DD-RSH-CAM relaxation of the host's own cell in our DFT code (8 atoms): 20 s on 8 vCPUs (AMD EPYC).", "DD-RSH-CAM band edges of the host in our DFT code (8 atoms): 23 s on 8 vCPUs (AMD EPYC).", "HSE06 relaxation, with a search for lower states, in our DFT code, 3 runs (73 atoms): 22 to 50 s each on one H100.", "HSE06 single point, with a search for lower states, in our DFT code (73 atoms): 19 s on one H100.", "DD-RSH-CAM relaxation, with a search for lower states, in our DFT code, 3 runs (73 atoms): 31 to 47 s each on one H100.", "HSE06 single point of a reference in our DFT code (1 atoms): 29 s on 8 vCPUs (Intel Xeon).", "r²SCAN single point, with a search for lower states, in our DFT code, 3 runs (72 to 73 atoms): 166 to 551 s each on 8 vCPUs (AMD EPYC, AMD EPYC 9755, Intel Xeon).", "r²SCAN single point of a reference in our DFT code (1 atoms): 8 s on 8 vCPUs (Intel Xeon)."]}